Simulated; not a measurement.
{"formula": "AgCd2AlTe4", "space_group": "I-42m", "property": "point defect", "of": {"defect": "interstitial H"}, "method": {"name": "HSE06 supercell at one k-point, with the atoms held where r²SCAN+rVV10 left them after a search in PBEsol, and corrected for its size", "program": "VASP 6.6.1, with our DFT code for the band gap and the permittivities, and pydefect 0.10.1 for the correction", "known_error": "Hydrogen's levels were 0.09 eV from measured ones on average in eight semiconductors."}, "notes": ["Charges from +1 to −1 were calculated, in a supercell of 48 atoms whose images lie 11.9 Å apart. There, at one mean-value k-point, away from Γ, VASP relaxed ten defect structures with PBEsol, and then, with r²SCAN+rVV10, the best at each charge that the defect held. A relaxation stops, often at its first step in the second functional, once it is predicted to gain under 4 meV more in the first or 8 meV in the second, and that gain is counted. One that runs out of steps may have up to 50 meV left. The size correction (after Kumagai and Oba) uses a static permittivity of 9.9 to 10.2 by axis.", "Only its likeliest places were calculated, so a lower one may have been missed. Only the nearest neighbours are listed, so longer bonds may be left out.", "The remaining notes are on the crystal's structure and ground state.", "r²SCAN+rVV10 puts Cu's and Ag's filled d levels too high, so such a compound's gap is typically 0.6 to 1.1 eV too narrow, and can close.", "With spin–orbit coupling a gap in r²SCAN+rVV10 is usually too narrow, so it needn't be nearer the real one than the gap without."], "values": {"host_band_gap_eV": 1.82, "stable_charges": [1, -1], "transition_levels": [{"charges": "+1/-1", "above_valence_band_eV": 1.03, "below_conduction_band_eV": 0.8}]}, "structure": {"cell": {"a": 6.43, "c": 12.526}, "sites": [["Ag", "2a", 0, 0, 0], ["Cd", "4d", 0, 0.5, 0.25], ["Al", "2b", 0, 0, 0.5], ["Te", "8i", 0.2391, 0.2391, 0.3825]], "relaxed_in": "r²SCAN+rVV10", "starting_structure": "a calculated one, made by putting other elements into a structure from the Materials Project or the Crystallography Open Database and relaxing it with the learned potential PET-OMat"}, "ground_state": {"method": "r²SCAN+rVV10", "program": "our DFT code", "energy_above_hull_meV_per_atom": 1, "magnetic_order": "none"}, "notes_on_the_results": {"notes": ["VASP then ran HSE06 on three of the defect's structures and on the perfect cell, with the atoms held. Those are the states that were stable in r²SCAN or might become so, and the hybrid hasn't tested any other charge. The valence-band top is the perfect cell's highest level, moved by r²SCAN's step from its k-point to the true top, and the gap of 1.8 eV is HSE06's by our DFT code. These values leave out spin–orbit coupling, which narrows the ground state's gap by 0.20 eV.", "As the Fermi level rises through the gap, the defect's charge goes from +1 to −1. (+1/−1) lies 1.03 eV above the valence-band top and 0.80 eV below the conduction-band bottom. It takes more than one electron at once (negative U), and there the charge 0 lies 0.78 eV higher by a hydrogen-like estimate.", "Counting from the valence-band top, the study from r²SCAN+rVV10's energies, in the same gap, has (+1/−1) at 0.93 eV.", "At a charge of +1, it has 1 Te at 1.74 Å and 1 Ag at 1.97 Å. At a charge of −1, it has 1 Al at 1.58 Å, and one Al atom has moved 1.0 Å towards it."]}, "run_times": {"this_property": ["Our DFT code, r²SCAN single point, 2 runs (8 atoms): 5 s (32 k-points) and 8 s (147 k-points) on 4 vCPUs.", "Our DFT code, r²SCAN single point with band energies, 3 runs (8 atoms): from 6 s (32 k-points, bands at 3 k-points) to 9 s (75 k-points, bands at 4 k-points) on 4 vCPUs, summing to 24 s.", "Our DFT code, HSE06 single point with band energies (8 atoms, 75 k-points, bands at 1 k-point): 62 s on 16 vCPUs (AMD EPYC).", "Our DFT code, r²SCAN DFPT Γ-point phonons, permittivity and Born charges with their ground state (8 atoms, 5×5×5 k-mesh, further k-points of its own for the field's response): 63 s on 16 vCPUs (AMD EPYC).", "pydefect, finite-size charge corrections, 12 runs: 2 to 4 s each on 4 vCPUs, summing to 27 s.", "Its runs, timed or not, include those on the perfect crystal, and the semilocal search for the defect's structures."]}}